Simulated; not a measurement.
{"film": "amorphous HfO₂", "guest": "Ga", "method": "Plane-wave PAW DFT in our DFT code, at Γ, in fixed periodic cells with one added atom of the guest. Many starts were proposed by a learned potential, and r²SCAN found every structure here, with a cutoff of 330 eV, coarse grids and a held total spin. Energies are single points at those structures, with a free spin and the program's search for lower electronic states, in r²SCAN, r²SCAN+rVV10 and PBEsol at 570 eV, and in HSE06 and DD-PBE0 at 510 eV. (The cutoffs are smooth, and the program's warnings quote their upper ends, 10% higher.) Another method may prefer another site, spin or path than r²SCAN's. DD-PBE0 is PBE0 with 1/ε∞ of exact exchange, here 0.23. A full shell with a wide gap was tested for a magnetic state only in r²SCAN. There is no spin–orbit coupling, and no thermal or zero-point term. A cell's highest filled and lowest empty Kohn–Sham levels are given where they lie at the guest, shifted for its images, which can put them outside the gap.", "cells": "The film is modelled by 6 periodic cells, with no surface, which were chosen from 12 for a low energy and a wide gap. First the learned potential PET-MAD-S 1.6 quenched them from the melt at a median rate of about 70 K/ps, with springs to keep hot anions from pairing. r²SCAN, in an earlier build of our DFT code, then aged each by keeping whichever of over 100 local disturbances lowered it, and r²SCAN+rVV10 relaxed it to zero stress. This record uses 4 of them.", "check_against_measurements": "We found no measured energy of solution or charge level to check these against. Ten ions' bonds in silica, two silicate glasses and As₂Se₃ were a mean of 3.7% from those in X-ray absorption, and mostly too long, which missed our mark of 3%. The measured ions have compensating charges nearby, which these lack, and six are in a glass of another composition.", "known_errors": "Cells scatter by a median 0.14 eV, and in 10 trials another seed's first search moved the stablest energy by a mean of 0.15 eV (each about 6% of a typical one), and at worst by 0.65 eV. In cells four times as large, 9 energies at charge +1 moved by a mean of 0.02 eV (about 1%), 16 at +2 by 0.10 eV (2%), and 10 at higher charges by 0.25 eV (5%), and at worst by 0.53 eV. About a tenth of charged sites have a potential that is centred away from the guest, and can be further off. VASP's r²SCAN, at the same structures, differed from 21 energies of solution by a mean of 0.04 eV (1.5%). A search twice as hard found a site over 0.1 eV lower for 16 of 81 charges, and ended that much higher for 3. Real films have rarer and deeper sites, and other defects, than a few small cells do, and their density may differ.", "film_alone": {"atoms_in_a_cell": {"Hf": 36, "O": 72}, "density_g_per_cm3": 9.71, "r²SCAN_permittivity_at_Γ_as_a_median_of_three_cells": {"static": 19.0, "optical": 4.43}, "gap_at_Γ_eV": {"r²SCAN": 4.46, "r²SCAN+rVV10": 4.43, "PBEsol": 3.91, "HSE06": 5.57, "DD-PBE0": 6.14}}, "definitions": "An energy of solution is that of moving one atom from its own crystal (orthorhombic (α) Ga, relaxed in each semilocal method on a dense mesh), or from the vacuum, to the lowest site found in a cell. Any electrons go to or from the middle of that method's gap. A real contact sets another Fermi level, and each eV higher adds the charge × 1 eV, so a negative energy needn't mean that the metal dissolves. A charge is the whole cell's, and needn't be the guest's oxidation state. Its images are corrected by Kumagai and Oba's scheme. Charges from 0 to +3 were tried. A learned potential relaxed over 100 starts in a cell, in its voids and its bonds, and at each charge r²SCAN relaxed the lowest few and some others. In cell 1 r²SCAN also started from low sites found there for Ti, Ru and Ge. In cell 3 r²SCAN also started from low sites found there for Ge, Bi and Cr. In cell 4 r²SCAN also started from low sites found there for Nb, Ti and Mn. The guest replaces no atom, so a slow reaction with the film could end lower. A charge has values only if r²SCAN leaves no loose electron, hole or spin in the film in at least half of the cells, though the film's own bonds may take up or give a pair of electrons. A level under 0 or over the gap lies in a band. Two of the film's atoms count as bonded up to 0.33 Å over their covalent radii's sum, unless both are Si, Ge, B or P and they share two or more N, O or C neighbours. A bond is listed as broken or made only if their distance also changes by over 0.5 Å, and a metal's contacts with metals, Si or Ge aren't listed.", "stablest_charge_at_mid-gap": {"r²SCAN": "+3", "r²SCAN+rVV10": "+3", "PBEsol": "+3", "HSE06": "+3", "DD-PBE0": "+3"}, "references'_moments_μB": {"the_free_atom": 1.0}, "mean_charge_levels_over_the_valence_edge_eV": {"r²SCAN": {"+3/+1": 2.85, "+1/0": 3.61}, "r²SCAN+rVV10": {"+3/+1": 2.83, "+1/0": 3.59}, "PBEsol": {"+3/+1": 2.47, "+1/0": 3.35}, "HSE06": {"+3/+1": 3.62, "+1/0": 4.46}, "DD-PBE0": {"+3/+1": 3.88, "+1/0": 4.73}}, "methods_agree_on": {"the_stablest_charge": true, "the_sign_from_its_crystal": true, "the_sign_from_the_free_atom": true}, "by_charge": {"0": {"mean_from_its_crystal_eV": {"r²SCAN": 2.14, "r²SCAN+rVV10": 1.9, "PBEsol": 1.94}, "mean_from_the_free_atom_eV": {"r²SCAN": -0.7, "r²SCAN+rVV10": -1.13, "PBEsol": -1.13, "HSE06": -0.29, "DD-PBE0": -0.29}, "r²SCAN_lowest_sites": {"cell 1": {"film's_bonds_changed": "none", "neighbours_Å": "O 1.95, O 2.18, Hf 2.75", "guest's_Bader_charge_e": 0.43, "cell's_moment_μB": 1.0, "guest's_Hirshfeld_moment_μB": 0.28}, "cell 2": {"film's_bonds_changed": {"broken": {"Hf–O": 13}, "made": {"Hf–O": 14}}, "guest's_Bader_charge_e": 0.86, "cell's_moment_μB": 1.0}, "cell 3": {"from_its_crystal_eV": 1.65, "film's_bonds_changed": "none", "neighbours_Å": "O 2.07, O 2.18, Hf 3.00, Hf 3.15", "guest's_Bader_charge_e": 0.4, "cell's_moment_μB": 1.0, "guest's_Hirshfeld_moment_μB": 0.33, "highest_filled_level": {"over_the_film's_valence_edge_eV": 3.27, "share_on_the_guest": 0.36}}, "cell 4": {"film's_bonds_changed": {"broken": {"Hf–O": 9}, "made": {"Hf–O": 10}}, "neighbours_Å": "O 1.98, O 2.37, Hf 2.80, Hf 2.81", "guest's_Bader_charge_e": 0.4, "cell's_moment_μB": 1.0, "guest's_Hirshfeld_moment_μB": 0.31, "highest_filled_level": {"over_the_film's_valence_edge_eV": 2.96, "share_on_the_guest": 0.34}, "lowest_empty_level": {"over_the_film's_valence_edge_eV": 4.16, "share_on_the_guest": 0.28}}}}, "+1": {"mean_from_its_crystal_eV": {"r²SCAN": 0.76, "r²SCAN+rVV10": 0.53, "PBEsol": 0.54}, "mean_from_the_free_atom_eV": {"r²SCAN": -2.08, "r²SCAN+rVV10": -2.5, "PBEsol": -2.53, "HSE06": -1.96, "DD-PBE0": -1.95}, "r²SCAN_lowest_sites": {"cell 1": {"charge_correction_in_that_eV": 0.09, "film's_bonds_changed": {"broken": {"Hf–O": 1}, "made": {"Hf–O": 1}}, "neighbours_Å": "O 1.83, O 2.13, Hf 2.71", "guest's_Bader_charge_e": 0.79, "cell's_moment_μB": 0, "highest_filled_level": {"over_the_film's_valence_edge_eV": 0.81, "share_on_the_guest": 0.4}}, "cell 2": {"charge_correction_in_that_eV": 0.12, "film's_bonds_changed": {"broken": {"Hf–O": 14}, "made": {"Hf–O": 17}}, "guest's_Bader_charge_e": 0.92, "cell's_moment_μB": 0, "highest_filled_level": {"over_the_film's_valence_edge_eV": 1.42, "share_on_the_guest": 0.37}}, "cell 3": {"from_its_crystal_eV": 0.38, "charge_correction_in_that_eV": 0.1, "film's_bonds_changed": "none", "neighbours_Å": "O 2.04, O 2.19", "guest's_Bader_charge_e": 0.78, "cell's_moment_μB": 0, "highest_filled_level": {"over_the_film's_valence_edge_eV": 0.95, "share_on_the_guest": 0.44}}, "cell 4": {"film's_bonds_changed": {"broken": {"Hf–O": 13}, "made": {"Hf–O": 13}}, "guest's_Bader_charge_e": 0.87, "cell's_moment_μB": 0, "highest_filled_level": {"over_the_film's_valence_edge_eV": 1.62, "share_on_the_guest": 0.41}}}}}, "doubts": ["Some of these results are doubtful; see the notes after them."], "notes_on_the_results": {"doubts": ["At charge 0 in cell 2, in r²SCAN, r²SCAN+rVV10, PBEsol, HSE06 and DD-PBE0, an electron lies in the film, away from the guest.", "At charge 0 in cell 2, the film ends 0.39 eV lower in r²SCAN once the guest is taken out again, and that gain isn't counted.", "At charge 0, the cells' sites rank quite differently in PBEsol than in r²SCAN, so the mean there is probably too high, and its levels unsure.", "At charge +1 in cell 2, the film ends 0.45 eV lower in r²SCAN once the guest is taken out again, and that gain isn't counted.", "At charge +1, the cells' sites rank quite differently in PBEsol than in r²SCAN, so the mean there is probably too high, and its levels unsure.", "At charge +2 in cell 2, in r²SCAN, r²SCAN+rVV10, PBEsol, HSE06 and DD-PBE0, an electron lies in the film, away from the guest.", "At charge +2 in cell 4, in r²SCAN, r²SCAN+rVV10, PBEsol, HSE06 and DD-PBE0, an electron lies in the film, away from the guest."]}, "run_times": ["the guest's starting places, by geometry alone, 4 runs: 5 s each on 4 vCPUs (AMD EPYC 9755).", "relaxations with a learned potential, and not DFT, 32 runs (109 atoms): 4 to 24 s each on one shared H100.", "relaxations at each charge, in r²SCAN at the searches' cutoff, in our DFT code, 4 runs (109 atoms): 68 to 97 s each on one H100.", "relaxations at each charge, in r²SCAN at the searches' cutoff, in our DFT code, 14 runs (109 atoms): 305 to 1,381 s each on 4 vCPUs (AMD EPYC 9755).", "relaxations of the film with the guest taken out, in r²SCAN at the searches' cutoff, in our DFT code, 7 runs (108 atoms): 292 to 747 s each on 4 vCPUs (AMD EPYC 9755).", "single points in r²SCAN, with the search for lower states, in our DFT code, 6 runs (108 atoms): 96 to 503 s each on 8 vCPUs (AMD EPYC 9755).", "single points in r²SCAN, then r²SCAN+rVV10, then PBEsol, with the search for lower states, in our DFT code, 20 runs (108 to 109 atoms): 116 to 774 s each on 8 vCPUs (AMD EPYC, AMD EPYC 9755).", "single points in HSE06, then DD-PBE0, with the search for lower states, in our DFT code, 4 runs (108 atoms): 16 to 25 s each on one H200.", "single points in HSE06, then DD-PBE0, with the search for lower states, in our DFT code, 16 runs (109 atoms): 17 to 48 s each on one H100.", "the free atom in r²SCAN, in our DFT code (1 atoms): 166 s on 8 vCPUs (AMD EPYC).", "the free atom in r²SCAN+rVV10, in our DFT code (1 atoms): 173 s on 8 vCPUs (AMD EPYC).", "the free atom in PBEsol, in our DFT code (1 atoms): 154 s on 8 vCPUs (AMD EPYC).", "the free atom in HSE06, in our DFT code (1 atoms): 164 s on 8 vCPUs (AMD EPYC).", "the free atom in DD-PBE0, in our DFT code (1 atoms): 427 s on 8 vCPUs (AMD EPYC).", "the guest's own crystal, relaxed in r²SCAN, in our DFT code (4 atoms): 36 s on 8 vCPUs (AMD EPYC).", "the guest's own crystal, relaxed in r²SCAN+rVV10, in our DFT code (4 atoms): 31 s on 8 vCPUs (AMD EPYC).", "the guest's own crystal, relaxed in PBEsol, in our DFT code (4 atoms): 22 s on 8 vCPUs (AMD EPYC)."]}